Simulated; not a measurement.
{"formula": "Hg3AsSe4I", "space_group": "P6_3mc", "property": "electronic permittivity and Born charges", "method": {"name": "HSE06 perturbation theory, with the ions held, on the structure from r²SCAN+rVV10", "program": "dft", "known_error": "In our tests of HSE06 on 19 crystals without moments, the electronic permittivity was typically 2% from the measured one, and at worst 35% too low."}, "notes": ["The indices and the reflectance, at normal incidence, hold well below the gap and above the vibrations, and the polarisability is by Clausius and Mossotti's relation. A single permittivity is a mean over directions, and the single index and the reflectance follow from the mean electronic permittivity. The principal indices are listed lowest first, and the birefringence is their spread.", "Tensors have x along a and y in the plane of a and b, and a Born tensor is that of the atom at its site's listed position, with a row for each direction of the field. An element's sites are numbered in the structure's order.", "The structure's stability wasn't tested in HSE06.", "The values leave out spin–orbit coupling.", "The remaining notes are on the crystal's structure and ground state.", "The gap in r²SCAN+rVV10 is typically 20 to 30% too narrow, by our tests.", "With spin–orbit coupling a gap in r²SCAN+rVV10 is usually too narrow, so it needn't be nearer the real one than the gap without."], "caution": "Some of these results are doubtful; see the notes after them.", "structure": {"cell": {"a": 7.75, "c": 9.986}, "sites": [["Hg", "6c", 0.4965, 0.5035, 0], ["As", "2a", 0, 0, 0.011], ["Se", "2b", "1/3", "2/3", 0.1381], ["Se", "6c", 0.1509, 0.8491, 0.3788], ["I", "2b", "1/3", "2/3", 0.7211]], "relaxed_in": "r²SCAN+rVV10", "starting_structure": "a measured one from the Crystallography Open Database"}, "values": {"electronic_permittivity": 7.71, "refractive_index": 2.78, "principal_refractive_indices": [2.433, 2.934, 2.934], "birefringence": 0.501, "reflectance_below_the_gap": 0.221, "electronic_polarisability_Å3_per_formula_unit": 42.8, "electronic_permittivity_tensor": [[8.61, 0, 0], [0, 8.61, 0], [0, 0, 5.92]], "born_charges_e": [{"site": "Hg", "mean": 2.6, "tensor": [[2.92, 0.03, -0.36], [0.03, 2.96, 0.21], [0.15, -0.09, 1.92]]}, {"site": "As", "mean": 1.51, "tensor": [[2.19, 0, 0], [0, 2.19, 0], [0, 0, 0.14]]}, {"site": "Se1", "mean": -1.99, "tensor": [[-2.31, 0, 0], [0, -2.31, 0], [0, 0, -1.33]]}, {"site": "Se2", "mean": -1.76, "tensor": [[-2.46, 0.27, 0.01], [0.27, -2.15, -0.01], [-0.27, 0.15, -0.67]]}, {"site": "I", "mean": -2.03, "tensor": [[-1.78, 0, 0], [0, -1.78, 0], [0, 0, -2.54]]}]}, "ground_state": {"method": "r²SCAN+rVV10", "program": "dft", "energy_above_hull_meV_per_atom": 0, "magnetic_order": "none"}, "notes_on_the_results": {"notes": ["Those differ slightly, which adds to the error of any difference between the runs, and can by itself fail a check.", "The field's k-mesh was a little too coarse. So HSE06's response is corrected by two thirds of the change that r²SCAN shows from that mesh to a converged one, since HSE06's electronic permittivity changed by about that share in our tests. Uncorrected, the mean electronic permittivity is 7.48.", "The remaining notes are on the crystal's structure and ground state.", "The ground state's band edges weren't searched for again with spin–orbit coupling, so its gap with that may be too wide."]}, "run_times": {"this_property": ["HSE06 single point (18 atoms, 18 k-points): 76 s on 16 vCPUs (Intel Xeon).", "HSE06 DFPT permittivity and Born charges with their ground state (18 atoms, 18 k-points): 9.7 min on 32 vCPUs (AMD EPYC).", "r²SCAN DFPT permittivity and Born charges with their ground state (18 atoms, 18 k-points): 2.4 min on 16 vCPUs (Intel Xeon).", "r²SCAN DFPT permittivity and Born charges with their ground state (18 atoms, 48 k-points, 100-point k-mesh for the density and further k-points of its own for the field's response): 2.0 min on 16 vCPUs (AMD EPYC).", "Together these used 6.7 vCPU-hours."]}}